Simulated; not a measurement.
{"formula": "Co2Si", "space_group": "Pnma", "property": "relaxed structure and ground state", "method": {"name": "vdW-DF-cx", "program": "VASP 6.6.1", "in_general": "The crystal is relaxed with density functional theory in VASP, a plane-wave PAW code, using vdW-DF-cx, a nonlocal van der Waals functional, with spin. DFT starts from a learned potential's guess (PET-MAD or PET-OMat) where that lies near the starting structure, and from the starting structure too where the guess goes far. A few collinear magnetic orders are tried wherever a moment survives, and the relaxation keeps the starting symmetry unless such an order lowers it. All this is at 0 K, for perfectly ordered crystals, without zero-point energy, spin–orbit coupling or a Hubbard U. VASP gives the energies, forces and stresses, and our own optimiser moves the atoms and the cell, with the stress corrected for the finite cutoff.", "caveats": ["This functional's exchange is a GGA's, which makes a magnetic insulator's gap far too narrow, or closes it. In our test rev-vdW-DF2 gave NiCl₂ 1.0 eV, where HSE06 gave 4.2."]}, "notes": ["This functional's exchange is a GGA's, which makes a magnetic insulator's gap far too narrow, or closes it. In our test rev-vdW-DF2 gave NiCl₂ 1.0 eV, where HSE06 gave 4.2."], "values": {"volume_Å3_per_atom": 10.34, "density_g_per_cm3": 7.81, "formation_energy_eV_per_atom": -0.485, "band_gap_eV": 0.0, "magnetic_order": "ferromagnetic", "net_spin_moment_μB_per_formula_unit": 0.43, "largest_atomic_spin_moment_μB": 0.31}, "structure": {"cell": {"a": 4.823, "b": 3.68, "c": 6.991}, "sites": [["Co", "4c", 0.0381, 0.25, 0.2186], ["Co", "4c", 0.1732, 0.25, 0.5651], ["Si", "4c", 0.2001, 0.25, 0.8949]], "relaxed_in": "vdW-DF-cx", "starting_structure": "a measured one from the Crystallography Open Database", "before_relaxation": {"space_group": "Pnma", "cell": {"a": 4.918, "b": 3.738, "c": 7.109}, "sites": [["Co", "4c", 0.038, 0.25, 0.218], ["Co", "4c", 0.174, 0.25, 0.562], ["Si", "4c", 0.202, 0.25, 0.889]]}}, "measured": ["Measured at an unlisted temperature: a = 4.918 Å, b = 3.738 Å and c = 7.109 Å (Wyckoff, Crystal Structures, volume 1, 1963; COD 9009209). The relaxed volume is 5.1% smaller. In the measured cell, the relaxed fractional coordinates put every atom within 0.05 Å of its measured place."], "notes_on_the_results": {"notes": ["Relaxed Co₂Si: space group Pnma, 12 atoms in the primitive cell, 10.34 Å³ per atom, 7.81 g/cm³", "Neighbours: Co1 has 5 Si (2 at 2.31, 1 at 2.39 and 2 at 2.55 Å) and 8 Co at 2.45 to 2.65 Å. Co2 has 5 Si at 2.27 to 2.56 Å and 8 Co at 2.51 to 2.65 Å. Si has 10 Co at 2.27 to 2.56 Å. The shortest Si–Si distance is 3.05 Å.", "Formation energy: −0.485 eV per atom, from ferromagnetic hcp Co (space group P6_3/mmc) and Si (space group Fd-3m).", "Magnetism: undecided, since the lowest states are too close to rank with confidence. One has no moments, and the results here are for another, which is ferromagnetic, with a net moment of 0.43 μB per formula unit (μ₀M = 0.162 T). The moments within atomic spheres, whose radii are about 0.4 of each atom's shortest bond and so grow with it, are Co1 0.31, Co2 0.17 μB. DFT often gives a metal weak moments that the real one lacks, so these may not be real.", "This is the lowest state found from 53 collinear starts. On the structure relaxed from parallel spins, rougher runs with fewer k-points give the states these energies in meV per Co: parallel, 0; no moments, +3.8. With each relaxed and with the full k-points, the best other state lies 3.3 meV per Co higher.", "Band gap (vdW-DF-cx): none, so it is a metal. The density of states at the Fermi level, averaged over about 0.1 eV, is 0.83 per eV per atom. Its spin polarisation is 23%, in favour of the majority spin."]}, "run_times": {"this_calculation": ["VASP, vdW-DF-cx single point, 50 runs (12 atoms): from 76 s (210 k-points, light settings) to 12 min (210 k-points, spin-polarised, light settings) on 16 vCPUs, summing to 3.3 h.", "VASP, vdW-DF-cx single point, 8 runs (24 atoms, 120 k-points, spin-polarised, light settings): 6.7 to 12 min each on 32 vCPUs (AMD EPYC), summing to 74 min.", "The learned potential PET-OMat, finite-difference Hessian to precondition DFT's relaxation, 2 runs (12 atoms): 9 to 10 s each on 4 vCPUs (AMD EPYC).", "VASP, vdW-DF-cx relaxation, 2 runs (12 atoms): 7.9 min (336 k-points, 3 steps) and 10 min (144 k-points, spin-polarised, 4 steps) on 16 vCPUs (AMD EPYC).", "VASP, vdW-DF-cx single point with band energies (12 atoms, 336 k-points, bands at 180 k-points, spin-polarised): 10 min on 16 vCPUs (AMD EPYC).", "Together these used 100 vCPU-hours."]}}